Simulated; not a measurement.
{"formula": "CdCN2", "space_group": "R-3m", "property": "vacancy", "of": {"defect": "C vacancy", "charge": 0}, "method": {"name": "r²SCAN supercell, relaxed in a fixed cell", "program": "dft", "known_error": "In 25 pure metals the vacancy's energy was 0.3 eV from the measured one on average and up to 1.1 eV off, and five vacancies other than O's in compounds with a gap were 0.2 to 1.1 eV too low; no alloy or metallic compound was checked, and of magnetic compounds only two oxides, whose O vacancies were 0.3 and 0.9 eV too high."}, "notes": ["It is in a supercell of 72 atoms that repeats every 10.6 Å.", "In the compound the chemical potential of C is at most its element's, and wherever it is lower, the vacancy costs less by as much.", "Only the neutral defect was calculated, though in a crystal with a gap a charged one may cost less.", "The remaining notes are on the crystal's structure and ground state.", "The gap in r²SCAN is typically 20 to 30% too narrow, by our tests."], "structure": {"cell": {"a": 3.547, "c": 14.549}, "sites": [["Cd", "3a", 0, 0, 0], ["C", "3b", 0, 0, 0.5], ["N", "6c", 0, 0, 0.4156]], "relaxed_in": "r²SCAN", "starting_structure": "a measured one from the Crystallography Open Database"}, "values": {"formation_energy_with_its_atom_put_in_its_element_eV": 2.98, "the_same_with_no_atom_moved_eV": 8.01, "element_as": "graphite (space group P6_3/mmc)", "change_of_net_moment_muB": 2.0}, "ground_state": {"method": "r²SCAN", "program": "dft", "energy_above_hull_meV_per_atom": 0, "magnetic_order": "none"}, "notes_on_the_results": {"notes": ["Relaxing moves the nearest atoms: 2 N by 0.59 Å inwards. The distances that shorten by 0.4 Å or more, to under 3.6 Å, are 1 N–N from 2.46 to 1.27 Å and 6 Cd–N from 4.19 to 3.54 Å.", "The crystal's gap in r²SCAN is 2.78 eV, and the vacancy leaves 2.0 electrons in it, about 1.8 eV above the valence band.", "A learned potential (PET-OMat) gave DFT its first guess, and found no other low minimum by pushing the atoms around this vacancy. DFT also started from the undistorted crystal, and that gave the form that counts. A further starting structure for DFT had a new bond between two of the vacancy's anions. That gave no clearly lower form. Also relaxed: the same site from its first guess, 0.31 eV higher (its largest move is N's 0.82 Å, its shortest new contact is N–N at 1.16 Å and its highest filled level lies about 2.0 eV above the valence band)."]}, "run_times": {"this_property": ["The learned potential PET-OMat, relaxations of a supercell with a vacancy (71 atoms, 1 defect position): 94 s on 16 vCPUs (AMD EPYC).", "r²SCAN relaxation in a fixed cell, 6 runs (9 k-points): from 31 s (71 atoms, 9 steps) to 49 s (71 atoms, spin-polarised, 6 steps) on 16 vCPUs (AMD EPYC), summing to 3.7 min.", "r²SCAN single point, 13 runs (71 atoms): from 14 s (9 k-points) to 52 s (9 k-points, spin-polarised) on 16 vCPUs (AMD EPYC), summing to 6.5 min.", "r²SCAN single point, 2 runs (4 atoms): 6 s (162 k-points) and 7 s (324 k-points) on 4 vCPUs (AMD EPYC).", "Together these used 3.2 vCPU-hours.", "Its runs, timed or not, include those on the perfect crystal, but not any shared ones behind its element's energy."]}}